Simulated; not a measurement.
{"title": "GeH₄(g) → GeH₃* + H*, at the two atoms of one dimer (bare Si and bare Si) on otherwise H-covered Si(001)-2×1", "sort": "dissociative adsorption", "process": "epitaxy on Si from the vapour, or its doping, pretreatment or contamination", "equation": "GeH₄(g) → GeH₃* + H*", "surface": "H-covered Si(001)-2×1: rows of dimers, eight to a cell. Each dangling bond bears H, except at the reacting site. The site is the two atoms of one dimer (Si and Si), which are bare. What it costs to uncover a site isn't counted. In the equation, * marks a group on the surface.", "molecules": ["germane"], "series": [{"series": "dissociative adsorption, as the reaction changes (crystal: Si; face: (001)-2×1; cover of the other sites: H; at the two atoms of one dimer (bare Si and bare Si))", "what_changes": "the reaction", "here": "GeH₄(g) → GeH₃* + H*"}, {"series": "dissociative adsorption, as the cover of the other sites changes (reaction: GeH₄(g) → GeH₃* + H*; crystal: Si; face: (001)-2×1; at the two atoms of one dimer (bare Si and bare Si))", "what_changes": "the cover of the other sites", "here": "H"}, {"series": "dissociative adsorption, as the crystal changes (reaction: GeH₄(g) → GeH₃* + H*; face: (001)-2×1; cover of the other sites: H; site: the two atoms of one dimer)", "what_changes": "the crystal", "here": "Si, at the two atoms of one dimer (bare Si and bare Si)"}, {"series": "dissociative adsorption, as the face changes (reaction: GeH₄(g) → GeH₃* + H*; crystal: Si; cover of the other sites: H)", "what_changes": "the face", "here": "(001)-2×1, at the two atoms of one dimer (bare Si and bare Si)"}, {"series": "dissociative adsorption, as the site changes (reaction: GeH₄(g) → GeH₃* + H*; crystal: Si; face: (001)-2×1; cover of the other sites: H)", "what_changes": "the site", "here": "at the two atoms of one dimer (bare Si and bare Si)"}, {"series": "dissociative adsorption, as the site's atoms change (reaction: GeH₄(g) → GeH₃* + H*; crystal: Si; face: (001)-2×1; cover of the other sites: H; site: the two atoms of one dimer)", "what_changes": "the site's atoms", "here": "at the two atoms of one dimer (bare Si and bare Si)"}], "method": {"slab": "The slab has 7 atomic layers, and was built at the bulk's r²SCAN+rVV10 lattice constants. Its lowest two layers are held, as is the underside's ending of H. The top's reconstruction and cover were chosen, and weren't tested against others. For this record DFT relaxed all but the 64 held atoms of the slab's 158 (Si₁₁₂H₄₆), in a periodic cell of 15.37 by 15.37 Å at 90° (2.36 nm²) that is 25 Å high.", "dft": "Plane-wave PAW DFT in our DFT code, with a cutoff of 510 eV (around which the plane waves fade out), the single k-point (0.25, 0.25), Gaussian smearing of 0.02 eV and a dipole correction. Each gas is one molecule in a box, at the same cutoff. Structures were converged on r²SCAN+rVV10's own forces, to 0.03 eV/Å unless a doubt says otherwise, by our optimiser, in which a learned potential only chooses the next point. Each energy is then a single point with a search for lower electronic states, magnetic ones included. The values in HSE06-D3(BJ), rev-vdW-DF2 and RPBE are such single points on r²SCAN+rVV10's structures, and not those methods' own minima or saddles. RPBE has no dispersion term, so can put a state that dispersion binds, as it does a large adsorbed molecule, far too high.", "search": "Paths were searched with the potential PET-MAD (PET-MAD-S 1.6, learned from r²SCAN without spin), with D3(BJ) added. From 2 choices of reacting atoms it relaxed 96 poses with the bonds half made, tried to climb from 2 of them to saddles, and drove the bonds from 10 other starts, and found 8 paths, repeats included. 4 of the lowest paths were then tried in DFT. The record gives one that runs downhill from the gas if there is one, and otherwise the lowest, preferring those without side reactions. Each saddle has a negative curvature in DFT, and was followed down on both sides. A lower path, or another reaction altogether, may exist. Any barrier between the gas and the path's start wasn't searched for in DFT.", "clusters": "A value “on a cluster” is the slab's in HSE06-D3(BJ), plus the named method's less HSE06-D3(BJ)'s on H16GeSi9, which is cut from each structure around the reacting atoms, with H on its 12 cut bonds. A gas is its own cluster. Those runs are our DFT code's, all-electron and scalar-relativistic, with the functionals in x2c-TZVPPall with added diffuse functions, and with no counterpoise correction. CCSD(T) is on restricted Hartree–Fock orbitals, with a frozen core and frozen natural orbitals, in x2c-TZVPPall, and MP2 adds the step to x2c-QZVPPall with diffuse functions, without extrapolating. Whatever the cluster leaves out, such as most of a molecule's binding by dispersion, stays the hybrid's. As a test of the cut, the change from r²SCAN+rVV10 to HSE06-D3(BJ) in the barrier differs by 0.02 eV between cluster and slab, or 6% of that value.", "zero_point_terms": "They are harmonic, from the vibrations of 11 atoms at and around the reacting bonds, with all the others held. Each is for r²SCAN+rVV10's own states, and needn't suit a method whose value is between others.", "warnings": "The optimiser's points go through the program's interface for dynamics, which can warn of a trajectory's energy whenever the search jumps to an unrelated structure. A real change of electronic state at a given structure shows against its single point, and is then listed as a doubt."}, "known_errors": ["This sort of step missed our check against measurements. Against 3 measured activation energies of hydrides' and HCl's sticking on Si(001) and Ge(001), with zero-point terms added and the lowest of our mechanisms for each, r²SCAN+rVV10 was off by 0.33 eV on average (98% of their mean size), and too low in each. On the same structures the error was 0.26 eV (77%) in HSE06-D3(BJ), 0.21 eV (62%) in rev-vdW-DF2, 0.19 eV (57%) in RPBE. An apparent activation energy of sticking is only a rough measure of the saddle's energy from the gas.", "In 94 random steps of this kind, a second search with two to four times the tries found a path more than 0.1 eV lower, or one with no barrier, in 6, where barriers averaged 1.0 eV. Six slower ones hadn't ended, and neither search can find a mechanism that wasn't among its routes.", "On our structures, mostly of non-metals, VASP's single points repeated 133 of r²SCAN+rVV10's barriers to 0.008 eV on average (1% of their mean size), and 159 reaction energies to 0.012 eV (1%). A finer k-mesh moved such values by under 0.01 eV on average (under 1%), and by 0.17 eV at most.", "Energies are electronic ones, extrapolated to no smearing, with no zero-point, thermal or entropy terms and no spin–orbit coupling. They hold for this slab and coverage, and the slab's size wasn't varied for this case."], "reacting_bonds": {"site_and_mechanism": "GeH₃ goes to a surface Si atom and H to the other", "bonds_to_form": ["Ge159–Si11", "H160–Si12"], "bonds_to_break": ["Ge159–H160"]}, "outcome": "One saddle was found on the path.", "values": [{"quantity": "barrier", "definition": "The energy of the saddle less that of the path's start.", "eV": {"r²SCAN+rVV10": 0.31, "CCSD(T) on a cluster": 0.42, "HSE06-D3(BJ)": 0.3, "rev-vdW-DF2": 0.35, "RPBE": 0.35, "ωB97M-V on a cluster": 0.41}, "agreement": "The slab's 3 methods with dispersion span 0.05 eV, or 16% of r²SCAN+rVV10's value.", "zero_point_term_to_add_eV": {"r²SCAN+rVV10": -0.02}}, {"quantity": "saddle's energy from the gas", "definition": "The energy of the saddle less that of the reactants apart. It's negative where the saddle lies below the gas's level.", "eV": {"r²SCAN+rVV10": -0.02, "CCSD(T) on a cluster": 0.15, "HSE06-D3(BJ)": -0.14, "rev-vdW-DF2": 0.03, "RPBE": 0.38, "ωB97M-V on a cluster": 0.03}, "agreement": "The slab's 3 methods with dispersion lie on both sides of zero, and span 0.17 eV.", "zero_point_term_to_add_eV": {"r²SCAN+rVV10": 0.0}}, {"quantity": "reverse barrier", "definition": "The energy of the saddle less that of the path's end.", "eV": {"r²SCAN+rVV10": 2.48, "CCSD(T) on a cluster": 2.66, "HSE06-D3(BJ)": 2.45, "rev-vdW-DF2": 2.32, "RPBE": 2.3, "ωB97M-V on a cluster": 2.6}, "agreement": "The slab's 3 methods with dispersion span 0.16 eV, or 6% of r²SCAN+rVV10's value.", "zero_point_term_to_add_eV": {"r²SCAN+rVV10": -0.05}}, {"quantity": "largest rise", "definition": "Each method's own largest rise from one state to a later one, between the reactants and the products, among the states that it calculated. In r²SCAN+rVV10 it's from the path's start to the saddle.", "eV": {"r²SCAN+rVV10": 0.31, "CCSD(T) on a cluster": 0.42, "HSE06-D3(BJ)": 0.3, "rev-vdW-DF2": 0.35, "RPBE": 0.38, "ωB97M-V on a cluster": 0.41}, "agreement": "The slab's 3 methods with dispersion span 0.05 eV, or 16% of r²SCAN+rVV10's value.", "zero_point_term_to_add_eV": {"r²SCAN+rVV10": -0.02}}, {"quantity": "adsorption energy", "definition": "The energy of the path's start less that of the reactants apart. It's negative where the gas binds, before it reacts. Only places near the reacting sites were searched.", "eV": {"r²SCAN+rVV10": -0.33, "CCSD(T) on a cluster": -0.27, "HSE06-D3(BJ)": -0.43, "rev-vdW-DF2": -0.32, "RPBE": 0.03, "ωB97M-V on a cluster": -0.38}, "agreement": "The slab's 3 methods with dispersion agree on the sign, and span 0.11 eV, or 33% of r²SCAN+rVV10's value.", "zero_point_term_to_add_eV": {"r²SCAN+rVV10": 0.03}}, {"quantity": "reaction energy", "definition": "The energy of the path's end less that of the reactants apart. It's negative where the step releases energy. The product is the minimum in which this path ends, and may not be the lowest.", "eV": {"r²SCAN+rVV10": -2.51, "CCSD(T) on a cluster": -2.51, "HSE06-D3(BJ)": -2.59, "rev-vdW-DF2": -2.29, "RPBE": -1.92, "ωB97M-V on a cluster": -2.57}, "agreement": "The slab's 3 methods with dispersion agree on the sign, and span 0.30 eV, or 12% of r²SCAN+rVV10's value. RPBE, without dispersion, has the same sign as r²SCAN+rVV10.", "zero_point_term_to_add_eV": {"r²SCAN+rVV10": 0.05}}], "rate_constants": {"about": "log₁₀ of rates in s⁻¹ over one saddle at one site, by harmonic transition-state theory. Each takes its method's energies, and r²SCAN+rVV10's quantum vibrations of the atoms that the zero-point terms cover, with those under 50 cm⁻¹ raised to that. The spread is that of the methods with dispersion. It isn't the whole error, since tunnelling, other paths, anharmonic motion and the other atoms' entropy are left out. None is given where a barrier is too low for the theory, or from a molecule that the method binds by under 3kT. They haven't been checked against measurements, and aren't rates of growth or etching.", "tables": [{"of": "From the gas over the saddle. It's for a free site and an ideal gas at 1 Torr, and holds while adsorbed molecules mostly desorb again. None is given where they would mostly fill the site.", "rates": [{"celsius": 400, "log10_per_second": {"r²SCAN+rVV10": 2.5, "CCSD(T) on a cluster": 1.2, "HSE06-D3(BJ)": 3.4, "rev-vdW-DF2": 2.1, "RPBE": -0.5, "ωB97M-V on a cluster": 2.1}, "spread_in_decades": 2.2}, {"celsius": 600, "log10_per_second": {"r²SCAN+rVV10": 2.7, "CCSD(T) on a cluster": 1.7, "HSE06-D3(BJ)": 3.3, "rev-vdW-DF2": 2.4, "RPBE": 0.3, "ωB97M-V on a cluster": 2.3}, "spread_in_decades": 1.6}, {"celsius": 800, "log10_per_second": {"r²SCAN+rVV10": 2.8, "CCSD(T) on a cluster": 2.0, "HSE06-D3(BJ)": 3.3, "rev-vdW-DF2": 2.5, "RPBE": 0.9, "ωB97M-V on a cluster": 2.5}, "spread_in_decades": 1.3}, {"celsius": 1000, "log10_per_second": {"r²SCAN+rVV10": 2.9, "CCSD(T) on a cluster": 2.2, "HSE06-D3(BJ)": 3.3, "rev-vdW-DF2": 2.7, "RPBE": 1.3, "ωB97M-V on a cluster": 2.7}, "spread_in_decades": 1.1}]}, {"of": "From the path's start over the saddle. The molecule can desorb instead, so this doesn't rank gases by how readily they react.", "rates": [{"celsius": 400, "log10_per_second": {"r²SCAN+rVV10": 9.9, "CCSD(T) on a cluster": 9.1, "HSE06-D3(BJ)": 10.0, "rev-vdW-DF2": 9.6, "RPBE": null, "ωB97M-V on a cluster": 9.1}, "spread_in_decades": 0.9}, {"celsius": 600, "log10_per_second": {"r²SCAN+rVV10": 10.4, "CCSD(T) on a cluster": 9.8, "HSE06-D3(BJ)": 10.5, "rev-vdW-DF2": 10.2, "RPBE": null, "ωB97M-V on a cluster": 9.8}, "spread_in_decades": 0.7}, {"celsius": 800, "log10_per_second": {"r²SCAN+rVV10": 10.7, "CCSD(T) on a cluster": null, "HSE06-D3(BJ)": 10.8, "rev-vdW-DF2": 10.6, "RPBE": null, "ωB97M-V on a cluster": 10.2}}, {"celsius": 1000, "log10_per_second": {"r²SCAN+rVV10": null, "CCSD(T) on a cluster": null, "HSE06-D3(BJ)": 11.0, "rev-vdW-DF2": null, "RPBE": null, "ωB97M-V on a cluster": 10.5}}]}, {"of": "Backwards from the path's end over the saddle.", "rates": [{"celsius": 400, "log10_per_second": {"r²SCAN+rVV10": -5.8, "CCSD(T) on a cluster": -7.1, "HSE06-D3(BJ)": -5.6, "rev-vdW-DF2": -4.6, "RPBE": -4.4, "ωB97M-V on a cluster": -6.7}, "spread_in_decades": 2.5}, {"celsius": 600, "log10_per_second": {"r²SCAN+rVV10": -1.6, "CCSD(T) on a cluster": -2.6, "HSE06-D3(BJ)": -1.4, "rev-vdW-DF2": -0.6, "RPBE": -0.5, "ωB97M-V on a cluster": -2.3}, "spread_in_decades": 2.0}, {"celsius": 800, "log10_per_second": {"r²SCAN+rVV10": 1.1, "CCSD(T) on a cluster": 0.2, "HSE06-D3(BJ)": 1.2, "rev-vdW-DF2": 1.8, "RPBE": 1.9, "ωB97M-V on a cluster": 0.5}, "spread_in_decades": 1.6}, {"celsius": 1000, "log10_per_second": {"r²SCAN+rVV10": 2.9, "CCSD(T) on a cluster": 2.2, "HSE06-D3(BJ)": 3.0, "rev-vdW-DF2": 3.5, "RPBE": 3.6, "ωB97M-V on a cluster": 2.4}, "spread_in_decades": 1.3}]}]}, "notes": ["HSE06-D3(BJ)'s values, and those on a cluster that build on them, are less sure, since the program warned of the surface before the step (dispersion reference change)."], "states": {"about": "All of these are r²SCAN+rVV10's, unless a key names another method. An atom's number is its place in the cell, and a bonded neighbour is any atom within about 1.3 times the sum of the covalent radii, which at a saddle can be a mere contact. Energies count from the surface before the step, with any arriving gas far away. An imaginary wavenumber is from DFT's curvature along a direction that the optimiser's model gave, so its size is a lower limit. Stiff vibrations are the harmonic ones above 1300 cm⁻¹, of the atoms around the reacting bonds alone. Bader's charges are left out where their basins were doubtful, and on a slab with covalent bonds between like atoms, where their signs can mislead. Löwdin's are on another scale, and are too positive by the electrons that their orbitals miss, as their mean shows. A slab's gap and edges are those of the whole thin slab at its k-points, surface states and underside included, so they aren't the material's own. Those points omit Γ, so they can overstate even the slab's gap, and serve only to compare states. Where a molecule has no bound empty level, its LUMO is a state of its box. The dipole is the whole cell's, and is positive where its positive end is on top.", "in_order": [{"state": "the surface before the step", "is": "a minimum", "bonded_neighbours_Å": {"Si11": "Si12 2.30, Si23 2.38, Si27 2.38", "Si12": "Si11 2.30, Si28 2.33, Si24 2.33"}, "loewdin_charges_e": {"Si11": -0.14, "Si12": 0.22, "mean of all atoms": 0.04}, "gap_eV": {"r²SCAN+rVV10": 1.17, "HSE06-D3(BJ)": 1.56}, "band_edges_from_the_vacuum_eV": {"r²SCAN+rVV10": {"highest_filled": -5.15, "lowest_empty": -3.97}, "HSE06-D3(BJ)": {"highest_filled": -5.33, "lowest_empty": -3.77}}, "dipole_e_Å": 0.14}, {"state": "the arriving gas", "is": "a molecule of GeH₄", "lengths_Å": {"Ge159–H160": 1.52}, "stiff_vibrations_per_cm": [2165, 2175, 2176, 2176], "bonded_neighbours_Å": {"Ge159": "H160 1.52, H163 1.52, H162 1.52, H161 1.52", "H160": "Ge159 1.52"}, "loewdin_charges_e": {"Ge159": 0.39, "H160": -0.04, "mean of all atoms": 0.04}, "homo_lumo_gap_eV": {"r²SCAN+rVV10": 8.5, "HSE06-D3(BJ)": 8.66}}, {"state": "the path's start", "is": "a minimum", "energy_eV": -0.33, "lengths_Å": {"Ge159–Si11": 3.82, "H160–Si12": 1.85, "Ge159–H160": 1.59}, "stiff_vibrations_per_cm": [1794, 2141, 2201, 2218], "bonded_neighbours_Å": {"Si11": "Si12 2.37, Si27 2.39, Si23 2.39", "Si12": "H160 1.85, Si28 2.34, Si24 2.34, Si11 2.37", "Ge159": "H161 1.51, H162 1.51, H163 1.52, H160 1.59", "H160": "Ge159 1.59, Si12 1.85"}, "loewdin_charges_e": {"Si11": -0.22, "Si12": 0.24, "Ge159": 0.5, "H160": -0.07, "mean of all atoms": 0.04}, "gap_eV": {"r²SCAN+rVV10": 1.44, "HSE06-D3(BJ)": 1.87}, "dipole_e_Å": 0.53}, {"state": "the saddle", "is": "a saddle", "energy_eV": -0.02, "lengths_Å": {"Ge159–Si11": 3.0, "H160–Si12": 1.6, "Ge159–H160": 1.8}, "angles_deg": {"H160–Ge159–Si11": 77, "Ge159–H160–Si12": 118}, "imaginary_wavenumber_per_cm": 225, "stiff_vibrations_per_cm": [1693, 2053, 2148, 2194], "bonded_neighbours_Å": {"Si11": "Si27 2.38, Si23 2.38, Si12 2.39", "Si12": "H160 1.60, Si24 2.35, Si28 2.35, Si11 2.39, Ge159 2.91", "Ge159": "H161 1.52, H162 1.52, H163 1.54, H160 1.80, Si12 2.91", "H160": "Si12 1.60, Ge159 1.80"}, "loewdin_charges_e": {"Si11": -0.22, "Si12": 0.22, "Ge159": 0.51, "H160": -0.05, "mean of all atoms": 0.04}, "gap_eV": {"r²SCAN+rVV10": 1.48, "HSE06-D3(BJ)": 1.9}, "dipole_e_Å": 0.48}, {"state": "the path's end", "is": "a minimum", "energy_eV": -2.51, "lengths_Å": {"Ge159–Si11": 2.38, "H160–Si12": 1.49, "Ge159–H160": 4.01}, "stiff_vibrations_per_cm": [2116, 2128, 2134, 2155], "bonded_neighbours_Å": {"Si11": "Si27 2.36, Si23 2.36, Si12 2.41, Ge159 2.38", "Si12": "H160 1.49, Si24 2.36, Si28 2.36, Si11 2.41", "Ge159": "H163 1.53, H162 1.53, H161 1.53, Si11 2.38", "H160": "Si12 1.49"}, "loewdin_charges_e": {"Si11": 0.03, "Si12": 0.16, "Ge159": 0.25, "H160": -0.05, "mean of all atoms": 0.04}, "gap_eV": {"r²SCAN+rVV10": 1.97, "HSE06-D3(BJ)": 2.43}, "dipole_e_Å": 0.2}]}, "structures": {"about": "Positions in Å of the reacting groups and the atoms that hold them, with the vacuum along +z. The slab is periodic in its plane, so two bonded atoms may be printed a cell apart. The minima and saddles are r²SCAN+rVV10's.", "the path's start": "Si11 8.23 7.69 15.27; Si12 10.51 7.69 14.66; Si23 7.81 5.84 13.81; Si24 11.42 5.73 13.74; Si27 7.81 9.53 13.81; Si28 11.42 9.65 13.74; Ge159 11.14 7.69 17.74; H160 11.53 7.69 16.20; H161 10.34 8.96 17.96; H162 10.35 6.42 17.97; H163 12.49 7.70 18.45", "the saddle": "Si11 8.27 7.69 15.18; Si12 10.62 7.69 14.74; Si23 7.80 5.82 13.79; Si24 11.42 5.72 13.74; Si27 7.80 9.56 13.79; Si28 11.42 9.65 13.74; Ge159 10.05 7.65 17.59; H160 11.22 7.69 16.23; H161 9.35 8.95 17.93; H162 9.37 6.33 17.86; H163 11.40 7.64 18.35", "the path's end": "Si11 8.39 7.69 14.99; Si12 10.80 7.69 14.99; Si23 7.80 5.77 13.76; Si24 11.42 5.77 13.77; Si27 7.80 9.61 13.76; Si28 11.42 9.61 13.77; Ge159 7.40 7.70 17.16; H160 11.33 7.69 16.38; H161 6.49 8.91 17.32; H162 6.55 6.44 17.36; H163 8.45 7.74 18.26"}, "run_times": ["relaxations with the learned potential PET-MAD and D3(BJ) (158 atoms): 36 s on 8 vCPUs (Intel Xeon).", "search for the step's paths with the learned potential PET-MAD and D3(BJ) (163 atoms): 2,963 s on 16 vCPUs (AMD EPYC).", "r²SCAN+rVV10 relaxation in our DFT code, with the learned potential PET-MAD choosing the steps, 3 runs (158 to 163 atoms): 59 to 172 s each on 16 vCPUs (AMD EPYC).", "r²SCAN+rVV10 single point in our DFT code, with a search for lower electronic states, 6 runs (158 to 163 atoms): 84 to 126 s each on 16 vCPUs (AMD EPYC).", "r²SCAN+rVV10 relaxation of a molecule in our DFT code, with the learned potential PET-MAD choosing the steps (5 atoms): 18 s on 8 vCPUs (AMD EPYC).", "r²SCAN+rVV10 single point of a molecule in our DFT code, with a search for lower electronic states (5 atoms): 19 s on 8 vCPUs (AMD EPYC).", "r²SCAN+rVV10 search for saddles and their ends in our DFT code, with the learned potential PET-MAD choosing the steps (163 atoms): 792 s on 16 vCPUs (AMD EPYC).", "rev-vdW-DF2 single point of a molecule in our DFT code, with a search for lower electronic states (5 atoms): 11 s on 8 vCPUs (AMD EPYC).", "RPBE single point of a molecule in our DFT code, with a search for lower electronic states (5 atoms): 6 s on 8 vCPUs (AMD EPYC).", "HSE06-D3(BJ) single point of a molecule in our DFT code, with a search for lower electronic states (5 atoms): 16 s on 8 vCPUs (AMD EPYC).", "rev-vdW-DF2 single point in our DFT code, with a search for lower electronic states (158 atoms): 59 s on 16 vCPUs (AMD EPYC).", "RPBE single point in our DFT code, with a search for lower electronic states (158 atoms): 40 s on 16 vCPUs (AMD EPYC).", "HSE06-D3(BJ) single point in our DFT code, with a search for lower electronic states (158 atoms): 22 s on one H200.", "rev-vdW-DF2 single points on 3 structures in our DFT code, with a search for lower electronic states (163 atoms): 187 s on 16 vCPUs (AMD EPYC).", "RPBE single points on 3 structures in our DFT code, with a search for lower electronic states (163 atoms): 139 s on 16 vCPUs (AMD EPYC).", "HSE06-D3(BJ) single points on 3 structures in our DFT code, with a search for lower electronic states (163 atoms): 76 s on one H200.", "r²SCAN+rVV10 force constants by finite differences in our DFT code, 4 runs (158 to 163 atoms): 404 to 645 s each on 16 vCPUs (AMD EPYC).", "r²SCAN+rVV10 force constants by finite differences in our DFT code (5 atoms): 53 s on 8 vCPUs (AMD EPYC).", "single points of a molecule or a capped cluster in HSE06-D3(BJ), ωB97M-V, r²SCAN+rVV10, in a triple-zeta basis, in our DFT code, 5 runs (5 to 26 atoms): 4 to 52 s each on 8 vCPUs (AMD EPYC).", "CCSD(T) of a molecule or a capped cluster in a triple-zeta basis, with MP2 in a quadruple-zeta one, in our DFT code, 4 runs (21 to 26 atoms): 63 to 160 s each on 32 vCPUs (AMD EPYC).", "CCSD(T) of a molecule or a capped cluster in a triple-zeta basis, with MP2 in a quadruple-zeta one, in our DFT code (5 atoms): 5 s on 8 vCPUs (AMD EPYC)."]}